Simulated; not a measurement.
{"material": "amorphous Ge₃₄Sb₁₂Te₅₄", "nominal_atomic_percent": {"Ge": 34.0, "Sb": 12.0, "Te": 54.0}, "how_its_cells_were_made": "A learned potential (a NEP) cooled 6 melts of about 100 atoms (starting temperature 1200 K) at 2.1 to 6.3 K/ps, under 0.3 GPa, and another, PET-MAD, annealed them. VASP, in r²SCAN+rVV10 without spin, then relaxed each glass's atoms and volume at 0 K. The melts were cooled under a load, which was chosen to bring six trial glasses near their measured densities. So fast a quench leaves more disorder than a real glass has, and the composition may really crystallise or unmix.", "cell": "Number 1 of 6. One cell's values scatter about the glass's.", "atoms_in_the_cell": {"Ge": 34, "Sb": 12, "Te": 54}, "structure": {"method": "A learned potential's quench, last relaxed in r²SCAN+rVV10 by our DFT code.", "cubic_cell_side_angstrom": 14.637, "positions_angstrom": {"Ge": [[9.27, 5.65, 13.81], [2.85, 1.09, 8.81], [1.48, 0.42, 1.22], [10.45, 13.18, 10.97], [2.32, 4.36, 2.99], [7.31, 8.54, 6.85], [3.58, 1.25, 12.25], [10.96, 12.63, 4.1], [3.26, 11.71, 11.09], [4.22, 12.27, 0.82], [13.37, 1.07, 5.9], [7.37, 2.35, 11.34], [4.23, 10.16, 4.6], [7.07, 12.76, 4.31], [7.73, 1.62, 13.76], [3.04, 7.27, 7.32], [7.38, 12.16, 11.78], [9.42, 1.96, 4.19], [0.13, 7.08, 12.98], [13.36, 6.15, 4.92], [11.65, 7.1, 1.35], [4.67, 10.79, 9.07], [4.96, 1.79, 1.62], [12.48, 4.75, 1.48], [3.34, 5.89, 0.21], [14.38, 14.06, 11.79], [14.59, 3.62, 0.41], [7.06, 8.77, 14.27], [8.38, 12.81, 7.54], [13.41, 10.46, 10.55], [11.12, 6.62, 12.42], [7.59, 7.93, 10.45], [0.58, 10.91, 14.08], [11.19, 8.95, 5.55]], "Sb": [[6.18, 4.82, 3.72], [8.65, 12.23, 0.54], [3.57, 11.66, 6.71], [4.84, 3.46, 11.08], [2.22, 5.1, 11.56], [1.78, 9.63, 3.65], [1.06, 3.68, 7.85], [11.48, 2.43, 12.48], [9.43, 5.21, 7.05], [13.03, 13.22, 7.68], [1.19, 12.44, 4.3], [9.97, 1.95, 8.53]], "Te": [[12.07, 0.56, 10.03], [0.9, 6.71, 0.93], [5.17, 7.84, 5.34], [10.34, 7.94, 10.35], [7.89, 0.08, 2.83], [4.44, 14.13, 10.21], [1.08, 2.14, 10.46], [9.06, 10.3, 13.06], [4.79, 6.85, 2.1], [3.2, 3.25, 14.59], [7.05, 6.16, 8.39], [7.39, 10.85, 9.31], [1.04, 6.28, 9.29], [12.29, 0.06, 2.87], [1.57, 9.49, 6.88], [12.54, 12.13, 12.56], [11.65, 4.36, 4.0], [5.87, 13.79, 6.34], [4.21, 2.9, 4.29], [10.76, 11.01, 1.92], [12.64, 7.28, 7.15], [1.29, 5.63, 5.24], [14.29, 13.07, 1.9], [7.76, 3.11, 6.06], [8.95, 7.17, 5.08], [5.23, 10.78, 12.77], [0.38, 2.47, 2.91], [11.0, 11.5, 8.68], [1.52, 0.52, 6.63], [5.94, 10.97, 2.67], [9.76, 14.5, 13.75], [12.88, 8.32, 3.36], [1.9, 13.2, 13.36], [3.35, 13.97, 2.93], [6.9, 6.4, 12.72], [10.41, 0.24, 6.1], [13.62, 1.23, 13.98], [8.99, 7.25, 1.29], [8.7, 11.02, 5.45], [2.75, 9.97, 0.88], [5.65, 0.08, 13.89], [0.47, 12.27, 9.37], [3.78, 7.29, 12.66], [12.46, 8.48, 13.85], [1.1, 9.47, 11.81], [7.13, 3.43, 1.36], [10.41, 3.53, 0.35], [13.07, 11.37, 5.34], [4.41, 8.22, 9.47], [12.93, 3.27, 7.4], [7.91, 0.39, 9.61], [9.29, 4.03, 10.82], [13.04, 4.82, 11.97], [4.52, 3.1, 8.31]]}}, "density": {"method": "The volume that VASP's r²SCAN+rVV10 gave after the learned potential's quench.", "known_error": "It was about 4% under the measured density in 32 chalcogenide glasses and films.", "g_per_cm3": 5.73}, "thermal_conductivity": {"method": "Calculated by the harmonic theory of Allen and Feldman, in r²SCAN+rVV10 without spin, by our plane-wave PAW DFT code. That relaxed the cell's atoms again at its volume, to 0.003 eV/Å, and found its force constants by perturbation theory, at 300 eV and Γ. They were interpolated to 4×4×4 wavevectors. The long-ranged forces of the Born charges are left out in this cell, where the filled and empty levels at that k-point, which may be a defect's, lie within 0.5 eV, and the levels there are smeared by 0.05 eV. A mode's diffusivity sums its couplings to the others by the heat flux, and we gave that sum's delta function a Gaussian's standard deviation of 0.29 meV, which is four spacings of the lower half of the modes. The modes have Bose–Einstein statistics, and the structure is frozen at every temperature. Anharmonicity, the long free paths of sound waves, any electrons' heat and a film's interfaces are left out.", "known_error": "It usually reads low, and it failed its check on changes. For about 35 chalcogenide glasses and films at room temperature, it gave a median of about 0.75 of the measured value, and 0.6 to 1.15 for eight in ten. Most bulk selenides read about 0.7, as did Ge₂Sb₂Te₅, the best-measured film, while one laboratory's films and two Te-rich glasses mostly read high. It followed the changes among bulk Ge–Ga–Se glasses, but among like tellurides it did worse than assuming none. Other temperatures are unchecked, and many such glasses soften or crystallise below 600 K.", "at_300_k_w_per_m_k": 0.172, "along_x_y_and_z_at_300_k_w_per_m_k": [0.173, 0.168, 0.174], "by_temperature_w_per_m_k": {"100 K": 0.16, "150 K": 0.167, "200 K": 0.17, "250 K": 0.171, "300 K": 0.172, "400 K": 0.173, "500 K": 0.173, "600 K": 0.173}}, "notes_on_the_results": {"remarks": ["6 of the 6 melts showed Bragg peaks at first, and ended amorphous only when cooled again, faster."]}, "run_times": ["r²SCAN+rVV10 relaxation, perturbation theory and Allen–Feldman sums in our DFT code (100 atoms): 1,039 s on 16 vCPUs (AMD EPYC)."]}